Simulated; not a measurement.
{"capacitor": "A film of polar (Pca2₁) Hf₀.₅Zr₀.₅O₂ (001), 8 cation planes thick, at the polar bulk's lattice, between Mo(110) electrodes, with Hf in place of all the outermost cations at the top face", "model": "It's a periodic stack at 0 K, which starts as one domain with abrupt, coherent interfaces, though the search may move their outermost anions. One slab of the electrode joins the film's top to the next image's bottom, which shorts the capacitor. The cell's area is 79.2 Å², each plane has 6 of the film's cations, and the electrodes are strained onto it. The alloy is one ordered arrangement, with the same composition in every layer, so its gap can differ from a random alloy's. Unless a change is named, the film starts stoichiometric, with each face ending in half of a plane of O, one for each outermost cation. Polarisation is counted from the cubic fluorite's, with every O kept between its two planes of cations.", "method": "Plane-wave PAW DFT in VASP 6.6.1 at 520 eV, with 2 irreducible k-points, Gaussian smearing of 0.15 eV and no spin. For each face the learned potential PET-MAD proposed structures, from a basin-hopping search of the registry and the outermost atoms' places, at one orientation of the electrode. Where it found several low ones, they were ranked by three DFT steps each, in a film of 6 cation planes whose middle was held as in the bulk. The whole stack's atoms and its third cell vector were then relaxed in r²SCAN+rVV10, with PET-MAD proposing the steps. Every other method is a single point on that structure. A barrier is the distance from the Fermi level to the film's band edge, extrapolated to its outermost cations along the straight line of the electrostatic potential at its middle's atoms, whose slope is the field. In a polar (001) fluorite that line is fitted with a tail from each face, which falls to 31% a plane, so its field is the one that the middle would have without the faces' distortions. r²SCAN+rVV10's edges are those of a crystal that repeats the film's middle, on a Γ-centred mesh and without spin–orbit coupling. Each other method's edges are those, moved by its difference from r²SCAN+rVV10 in the bulk. r²SCAN+rVV10, PBEsol, LDA and RPBE, whose gaps are too small, are each self-consistent in the whole stack, as is TASK, whose gap is wider. The values with HSE06's edges keep r²SCAN+rVV10's potential and Fermi level in the stack. The polarisation is the Berry phase of the crystal that repeats the middle, and the displacement field adds the electrons' response to the film's field, by PBEsol's optical permittivity. A layer's offset is null where it lacks a fifth or more of the bulk's anions. A contact is a pair within 1.2 times the sum of its covalent radii, and isn't a bond where anions lie between two metals.", "known_errors": "These ideal interfaces miss our marks against measured ones, which are rough, oxidised and full of defects. Our 52 barriers with HSE06's edges are a mean of 0.6 eV (28%) off, counting three that we couldn't calculate as wholly wrong, and their changes between electrodes 0.47 eV (94%), with 71% of signs right. In GaN the Fermi level always came out too near the valence band, by up to 1.2 eV. In our own tests, HSE06 in the whole stack differed from its edges alone by a mean of 0.15 eV, and by up to 0.7 (25%). An electrode twice as thick moved two stacks' barriers by up to 0.07 eV (3%), and Quantum ESPRESSO matched VASP's PBEsol barriers to a mean of 0.01 eV (under 1%). The barriers' changes on switching also miss our mark. Eight are a mean of 0.7 eV (130%) from measured ones, which is worse than guessing no change. SrRuO₃'s screening length on BaTiO₃ is 2.1 and 3.4 times two measured ones. An electrode twice as thick moved two stacks' changes by 0.05 eV (14 and 10%). The four built-in voltages that we checked against measurements were a mean of 1.3 V (about 190%) off, and two had the wrong sign. These energies have no measured values to be checked against. Faces of nearly the same energy can have very different barriers, and the search can miss a lower one. Between HfO₂, Hf₀.₅Zr₀.₅O₂ and ZrO₂ on one electrode, beyond the usual shift between those films, 30% of the barriers differed by over 0.25 eV (14% of their mean), and the worst by 2.5 eV, which can reverse the change on switching. So such a difference may come from the face that was found, and not from the film or electrode.", "numerical_checks": {"polarised_upwards": "The relaxation took 5 DFT points, and left a largest force of 0.029 eV/Å. With the faces' tails fitted, r²SCAN+rVV10's voltage across the film, as the top's barrier less the bottom's, is -0.05 V, where a plain line gives -0.15. A single point with spin ended with no moment over 0.05 µB. A finer k-mesh moves PBEsol's barriers by up to 0.022 eV (0.6% of its gap), and the voltage across the film from -0.038 to -0.029 V (by 22%).", "polarised_downwards": "The relaxation took 5 DFT points, and left a largest force of 0.020 eV/Å. With the faces' tails fitted, r²SCAN+rVV10's voltage across the film, as the top's barrier less the bottom's, is -0.08 V, where a plain line gives 0.05. A single point with spin gave no converged result. A finer k-mesh moves PBEsol's barriers by up to 0.010 eV (0.2% of its gap), and the voltage across the film from -0.083 to -0.092 V (by 11%)."}, "the_film's_bulk": {"lattice": "stress-free", "atoms_in_its_cell": 12, "that_cell's_r²SCAN+rVV10_edges_A": [5.245, 5.035, 5.057], "angles_deg": [90.0, 90.0, 90.0], "gaps_eV": {"r²SCAN+rVV10": 4.59, "PBEsol": 4.03, "LDA": 3.97, "RPBE": 4.14, "TASK": 5.33, "HSE06": 5.75}, "the_polar_phase's_r²SCAN+rVV10_polarisation_across_the_film_uC_per_cm2": 54.7, "its_PBEsol_optical_permittivity": 5.22}, "the_electrodes": {"crystal": "bcc Mo", "face": "Mo(110)", "r²SCAN+rVV10_bulk_a_b_c_A": [3.14, 3.14, 3.14], "principal_strains_to_fit_the_film_percent": [2.6, 0.7], "atomic_planes": 5, "atoms_in_its_first_plane": {"Mo": 11}}, "on_switching": {"about": "Each polarity has its own lowest interfaces, so these include any change in their bonding or registry, which a real electrode may not follow. The effective screening length is ε₀ times the barrier's change over the displacement field's, and is negative where that bonding outweighs the imperfect screening.", "the_bottom_electrode": {"electron_barrier_with_the_polarisation_pointing_away_less_towards_it_eV": {"r²SCAN+rVV10": -0.07, "PBEsol": -0.06, "LDA": -0.06, "RPBE": -0.06, "TASK": -0.06, "the_methods_agree_in_sign": "yes", "PBEsol_on_a_finer_k-mesh": -0.06}, "r²SCAN+rVV10_effective_screening_length_A": -0.006}, "the_top_electrode": {"electron_barrier_with_the_polarisation_pointing_away_less_towards_it_eV": {"r²SCAN+rVV10": 0.04, "PBEsol": 0.02, "LDA": 0.0, "RPBE": 0.0, "TASK": 0.03, "the_methods_agree_in_sign": "too close to tell", "PBEsol_on_a_finer_k-mesh": 0.0}, "r²SCAN+rVV10_effective_screening_length_A": 0.003}, "built-in_voltage_as_the_top's_electron_barrier_less_the_bottom's_interpolated_to_no_displacement_field_V": {"r²SCAN+rVV10": -0.06, "PBEsol": -0.06, "LDA": -0.06, "RPBE": -0.07, "TASK": -0.06, "the_methods_agree_in_sign": "yes"}, "mean_of_the_two_electron_barriers_upwards_less_downwards_eV": {"r²SCAN+rVV10": -0.06, "PBEsol": -0.04, "LDA": -0.03, "RPBE": -0.03, "TASK": -0.04, "the_methods_agree_in_sign": "too close to tell"}, "energy_polarised_upwards_less_downwards_J_per_m2": {"r²SCAN+rVV10": -0.02, "PBEsol": 0.0, "LDA": -0.01, "RPBE": 0.01, "the_methods_agree_in_sign": "too close to tell", "PBEsol_on_a_finer_k-mesh": -0.01}, "r²SCAN+rVV10_voltage_on_the_top_electrode_that_would_make_both_equally_stable_to_first_order_V": 0.01}, "what_the_change_does": {"about": "These are against the same capacitor with no change. The changed face was searched afresh, so they include any change in its reconstruction or registry, which can outweigh a small change's own effect.", "without_the_change": "It stays polar, with 98% of the bulk's polarisation across its middle.", "polarised_upwards": {"outcome": "It stays polar, with 99% of the bulk's polarisation across its middle.", "shift_of_the_top's_electron_barrier_eV": {"r²SCAN+rVV10": 0.01, "PBEsol": 0.03, "LDA": 0.04, "RPBE": 0.02, "TASK": 0.03, "the_methods_agree_in_sign": "too close to tell"}}, "polarised_downwards": {"outcome": "It stays polar, with 101% of the bulk's polarisation across its middle.", "shift_of_the_top's_electron_barrier_eV": {"r²SCAN+rVV10": -0.03, "PBEsol": -0.02, "LDA": -0.03, "RPBE": -0.04, "TASK": -0.03, "the_methods_agree_in_sign": "too close to tell"}}}, "polarised_upwards": {"outcome": "It stays polar, with 99% of the bulk's polarisation across its middle.", "between_the_outermost_cation_planes_A": 17.63, "barriers_at_the_bottom_and_top_eV": {"HSE06's edges on r²SCAN+rVV10's line-up": {"for_electrons": [1.98, 1.93], "for_holes": [3.79, 3.83]}, "r²SCAN+rVV10": {"for_electrons": [1.55, 1.5], "for_holes": [3.05, 3.1]}, "PBEsol": {"for_electrons": [1.32, 1.29], "for_holes": [2.71, 2.75]}, "LDA": {"for_electrons": [1.27, 1.24], "for_holes": [2.71, 2.74]}, "RPBE": {"for_electrons": [1.39, 1.35], "for_holes": [2.76, 2.8]}, "TASK": {"for_electrons": [1.87, 1.83], "for_holes": [3.46, 3.5]}, "PBEsol_on_a_finer_k-mesh": {"for_electrons": [1.34, 1.31], "for_holes": [2.7, 2.73]}}, "upward_field_in_the_film_MV_per_cm": {"r²SCAN+rVV10": -0.3, "PBEsol": -0.2, "LDA": -0.2, "RPBE": -0.2, "TASK": -0.2}, "r²SCAN+rVV10_in_the_middle": {"upward_polarisation_of_its_structure_at_no_field_uC_per_cm2": 54.1, "upward_displacement_field_uC_per_cm2": 53.9, "strain_across_the_film_percent": 0.0}, "r²SCAN+rVV10_cation_planes_from_the_bottom": {"height_A": [0.0, 2.5, 5.04, 7.57, 10.1, 12.63, 15.14, 17.63], "cations'_offset_above_their_layer's_anions_A": [null, 0.27, 0.29, 0.29, 0.29, 0.29, 0.29, null], "that_offset_in_the_bulk_A": [0.29, 0.29, 0.29, 0.29, 0.29, 0.29, 0.29, 0.29], "states_at_the_Fermi_level_per_eV_and_cation": [0.084, 0.0052, 0.00028, 2.3e-05, 4.4e-05, 0.00067, 0.0088, 0.16], "cations'_mean_Bader_charge_e": [2.45, 2.67, 2.67, 2.67, 2.67, 2.67, 2.67, 2.27]}, "r²SCAN+rVV10_interfaces": {"bottom": {"outermost_cations_to_the_electrode's_first_plane_A": 2.79, "that_plane's_buckling_A": 0.27, "outermost_non-metals'_heights_beyond_those_cations_A": {"O": [1.14, 1.18, 1.22, 1.35, 1.35, 1.48]}, "contacts_from_the_film_to_the_electrode": [{"pair": "O–Mo", "per_nm2": 18.9, "shortest_and_mean_A": [2.07, 2.18]}, {"pair": "Zr–Mo", "per_nm2": 13.9, "shortest_and_mean_A": [2.94, 3.4]}, {"pair": "Hf–Mo", "per_nm2": 12.6, "shortest_and_mean_A": [2.94, 3.41]}], "Bader_charge_of_the_electrode's_nearer_half_e_per_nm2": 3.07, "outermost_non-metals'_mean_Bader_charges_e": {"O": -1.24}, "search": "PET-MAD relaxed 192 structures, and DFT tried 4. In J/m² over the chosen one they had 0.00, 0.04, 0.14, 0.15 in r²SCAN+rVV10, roughly, and 0.00, 0.05, 0.10, 0.11 on PET-MAD."}, "top": {"outermost_cations_to_the_electrode's_first_plane_A": 2.56, "that_plane's_buckling_A": 0.37, "outermost_non-metals'_heights_beyond_those_cations_A": {"O": [0.25, 0.37, 0.46, 0.75, 0.8, 1.1]}, "contacts_from_the_film_to_the_electrode": [{"pair": "O–Mo", "per_nm2": 11.4, "shortest_and_mean_A": [2.12, 2.19]}, {"pair": "Hf–Mo", "per_nm2": 27.8, "shortest_and_mean_A": [2.79, 3.22]}], "Bader_charge_of_the_electrode's_nearer_half_e_per_nm2": 0.24, "outermost_non-metals'_mean_Bader_charges_e": {"O": -1.26}, "search": "PET-MAD relaxed 192 structures, and DFT tried 4. In J/m² over the chosen one they had 0.00, 0.05, 0.02, 0.02 in r²SCAN+rVV10, roughly, and 0.00, 0.03, 0.03, 0.04 on PET-MAD."}}, "r²SCAN+rVV10_structure": {"formula": "O96Hf27Zr21Mo55", "cell_A": [[5.245, 0.0, 0.0], [0.005, 15.105, 0.0], [-0.344, -6.453, 31.648]], "only_these_atoms_are_printed": "those from 0.7 Å inside the outermost cations' planes to 3.7 Å outside", "atoms_x_y_z_A": "Mo 3.42 13.15 -2.93; Mo 0.69 14.68 -2.93; Mo 2.12 6.36 -2.90; Mo 4.93 5.03 -2.84; Mo 3.89 10.60 -2.84; Mo 2.45 3.54 -2.73; Mo 0.99 11.87 -2.73; Mo 1.54 9.32 -2.72; Mo 3.01 0.80 -2.69; Mo 4.36 7.67 -2.68; Mo 5.20 2.12 -2.66; O 1.35 4.99 -1.48; O 4.16 3.71 -1.35; O 3.40 9.18 -1.35; O 0.72 13.45 -1.22; O 3.32 14.32 -1.18; O 0.65 8.33 -1.14; Hf 5.07 14.98 -0.05; Zr 2.45 7.65 -0.03; Zr 2.44 12.71 -0.03; Hf 5.08 9.99 -0.01; Zr 2.59 2.53 0.02; Hf 5.13 5.00 0.09; O 0.81 1.58 0.63; O 3.42 5.98 0.68; O 3.41 11.03 0.69; Hf 0.34 7.69 17.52; Hf 2.82 10.14 17.57; Hf 0.18 12.70 17.64; Hf 2.79 4.84 17.68; Hf 2.81 14.92 17.69; Hf 0.11 2.66 17.70; O 2.08 11.98 17.89; O 4.69 10.87 18.00; O 4.24 1.09 18.09; O 1.84 6.48 18.38; O 1.58 1.35 18.43; O 1.35 9.06 18.74; Mo 2.12 12.40 20.02; Mo 0.83 5.37 20.06; Mo 4.83 10.97 20.13; Mo 1.43 2.70 20.16; Mo 3.17 6.84 20.17; Mo 3.80 4.03 20.18; Mo 1.54 15.04 20.19; Mo 4.13 1.32 20.21; Mo 4.44 13.68 20.22; Mo 0.14 8.20 20.36; Mo 2.55 9.59 20.39"}}, "polarised_downwards": {"outcome": "It stays polar, with 101% of the bulk's polarisation across its middle.", "between_the_outermost_cation_planes_A": 17.63, "barriers_at_the_bottom_and_top_eV": {"HSE06's edges on r²SCAN+rVV10's line-up": {"for_electrons": [2.04, 1.97], "for_holes": [3.72, 3.79]}, "r²SCAN+rVV10": {"for_electrons": [1.62, 1.54], "for_holes": [2.98, 3.06]}, "PBEsol": {"for_electrons": [1.39, 1.31], "for_holes": [2.65, 2.73]}, "LDA": {"for_electrons": [1.33, 1.24], "for_holes": [2.65, 2.74]}, "RPBE": {"for_electrons": [1.45, 1.35], "for_holes": [2.7, 2.8]}, "TASK": {"for_electrons": [1.94, 1.86], "for_holes": [3.4, 3.47]}, "PBEsol_on_a_finer_k-mesh": {"for_electrons": [1.4, 1.31], "for_holes": [2.64, 2.73]}}, "upward_field_in_the_film_MV_per_cm": {"r²SCAN+rVV10": -0.4, "PBEsol": -0.5, "LDA": -0.5, "RPBE": -0.5, "TASK": -0.4}, "r²SCAN+rVV10_in_the_middle": {"upward_polarisation_of_its_structure_at_no_field_uC_per_cm2": -55.1, "upward_displacement_field_uC_per_cm2": -55.3, "strain_across_the_film_percent": -0.1}, "r²SCAN+rVV10_cation_planes_from_the_bottom": {"height_A": [0.0, 2.5, 5.02, 7.55, 10.08, 12.6, 15.14, 17.63], "cations'_offset_above_their_layer's_anions_A": [null, -0.29, -0.3, -0.29, -0.29, -0.29, -0.27, null], "that_offset_in_the_bulk_A": [-0.29, -0.29, -0.29, -0.29, -0.29, -0.29, -0.29, -0.29], "states_at_the_Fermi_level_per_eV_and_cation": [0.15, 0.0081, 0.00058, 4.1e-05, 2e-05, 0.00025, 0.0048, 0.089], "cations'_mean_Bader_charge_e": [2.27, 2.66, 2.67, 2.67, 2.67, 2.67, 2.67, 2.44]}, "r²SCAN+rVV10_interfaces": {"bottom": {"outermost_cations_to_the_electrode's_first_plane_A": 2.57, "that_plane's_buckling_A": 0.36, "outermost_non-metals'_heights_beyond_those_cations_A": {"O": [0.27, 0.39, 0.47, 0.78, 0.83, 1.11]}, "contacts_from_the_film_to_the_electrode": [{"pair": "O–Mo", "per_nm2": 11.4, "shortest_and_mean_A": [2.12, 2.18]}, {"pair": "Hf–Mo", "per_nm2": 13.9, "shortest_and_mean_A": [2.8, 3.26]}, {"pair": "Zr–Mo", "per_nm2": 13.9, "shortest_and_mean_A": [2.81, 3.19]}], "Bader_charge_of_the_electrode's_nearer_half_e_per_nm2": 0.27, "outermost_non-metals'_mean_Bader_charges_e": {"O": -1.26}, "search": "PET-MAD relaxed 192 structures, and DFT tried 4. In J/m² over the chosen one they had 0.17, 0.00, 0.04, 0.03 in r²SCAN+rVV10, roughly, and -0.03, 0.00, 0.01, 0.01 on PET-MAD."}, "top": {"outermost_cations_to_the_electrode's_first_plane_A": 2.78, "that_plane's_buckling_A": 0.28, "outermost_non-metals'_heights_beyond_those_cations_A": {"O": [1.14, 1.17, 1.2, 1.32, 1.33, 1.48]}, "contacts_from_the_film_to_the_electrode": [{"pair": "O–Mo", "per_nm2": 18.9, "shortest_and_mean_A": [2.06, 2.19]}, {"pair": "Hf–Mo", "per_nm2": 27.8, "shortest_and_mean_A": [2.93, 3.43]}], "Bader_charge_of_the_electrode's_nearer_half_e_per_nm2": 3.07, "outermost_non-metals'_mean_Bader_charges_e": {"O": -1.24}, "search": "PET-MAD relaxed 192 structures, and DFT tried 4. In J/m² over the chosen one they had 0.00, 0.03, 0.15, 0.15 in r²SCAN+rVV10, roughly, and 0.00, 0.01, 0.09, 0.14 on PET-MAD."}}, "r²SCAN+rVV10_structure": {"formula": "O96Hf27Zr21Mo55", "cell_A": [[5.245, 0.0, 0.0], [0.005, 15.105, 0.0], [-2.271, 4.574, 31.656]], "only_these_atoms_are_printed": "those from 0.7 Å inside the outermost cations' planes to 3.7 Å outside", "atoms_x_y_z_A": "Mo 2.73 0.48 -2.77; Mo 5.14 1.86 -2.73; Mo 0.81 11.48 -2.60; Mo 1.15 8.72 -2.57; Mo 3.74 10.13 -2.56; Mo 1.47 6.01 -2.56; Mo 2.11 3.21 -2.55; Mo 3.86 7.36 -2.54; Mo 0.42 14.18 -2.52; Mo 4.45 4.69 -2.44; Mo 3.15 12.78 -2.41; O 3.94 1.03 -1.11; O 3.71 8.73 -0.83; O 3.42 3.57 -0.78; O 1.06 8.95 -0.47; O 0.56 14.31 -0.39; O 3.15 13.14 -0.27; Zr 2.44 10.29 -0.08; Zr 2.48 5.21 -0.06; Hf 5.13 7.42 -0.04; Hf 5.08 12.48 0.01; Zr 2.45 15.03 0.05; Hf 4.93 2.39 0.13; O 1.83 14.14 16.95; O 1.82 4.07 16.96; O 4.41 8.49 17.03; Hf 0.11 5.07 17.55; Hf 2.64 7.53 17.60; Hf 2.81 12.46 17.65; Hf 0.15 0.07 17.66; Hf 2.78 2.41 17.66; Hf 0.17 10.19 17.69; O 4.57 1.76 18.78; O 1.93 10.89 18.81; O 4.51 11.73 18.84; O 1.13 6.37 18.95; O 1.85 0.91 18.97; O 3.92 5.11 19.11; Mo 0.06 7.99 20.29; Mo 0.90 2.43 20.30; Mo 2.24 9.29 20.32; Mo 4.28 13.32 20.35; Mo 3.70 0.76 20.36; Mo 2.82 6.56 20.37; Mo 1.37 14.58 20.47; Mo 0.34 5.08 20.47; Mo 3.14 3.74 20.51; Mo 1.84 12.04 20.56; Mo 4.58 10.52 20.56"}}, "run_times": ["r²SCAN+rVV10 relaxation of the film's bulk crystal in VASP (12 atoms): 974 s on 32 vCPUs (AMD EPYC).", "r²SCAN+rVV10, PBEsol, LDA, RPBE, TASK band edges of the film's bulk crystal in VASP (12 atoms): 110 s on 32 vCPUs (AMD EPYC).", "HSE06 band edges of the film's bulk crystal in VASP (12 atoms): 2,856 s on 32 vCPUs (AMD EPYC).", "r²SCAN+rVV10 Berry phases and PBEsol optical permittivity of the film's bulk crystal in VASP (12 atoms): 1,084 s on 32 vCPUs (AMD EPYC).", "r²SCAN+rVV10 relaxation of an electrode's bulk crystal in VASP (2 atoms): 164 s on 16 vCPUs (AMD EPYC).", "search for an interface's structure with the learned potential PET-MAD, 4 runs (127 atoms): 691 to 1,125 s each on 32 vCPUs (AMD EPYC, Intel Xeon).", "first relaxation of a capacitor with the learned potential PET-MAD, 18 runs (163 to 199 atoms): 16 to 30 s each on 8 vCPUs (AMD EPYC, Intel Xeon).", "r²SCAN+rVV10 relaxation of a capacitor in VASP, with steps from PET-MAD, 18 runs (163 to 199 atoms): 1,521 to 5,478 s each on 32 vCPUs (AMD EPYC, Intel Xeon).", "r²SCAN+rVV10 single point of a capacitor in VASP, with Bader charges by critic2, 3 runs (199 atoms): 1,363 to 2,092 s each on 32 vCPUs (AMD EPYC, Intel Xeon).", "PBEsol, LDA, RPBE single points of a capacitor in VASP, 3 runs (199 atoms): 1,693 to 2,089 s each on 32 vCPUs (AMD EPYC, Intel Xeon).", "PBEsol single point of a capacitor in VASP, 3 runs (199 atoms): 1,332 to 2,404 s each on 32 vCPUs (AMD EPYC).", "r²SCAN+rVV10 single point of a capacitor with spin in VASP, 3 runs (199 atoms): 3,370 to 4,545 s each on 32 vCPUs (AMD EPYC, Intel Xeon).", "TASK single point of a capacitor in VASP, 3 runs (199 atoms): 1,360 to 3,344 s each on 32 vCPUs (AMD EPYC, Intel Xeon).", "r²SCAN+rVV10 band edges and Berry phase of a crystal that repeats the film's middle in VASP, 3 runs (12 atoms): 83 to 380 s each on 32 vCPUs (AMD EPYC).", "tighter r²SCAN+rVV10 single point of a capacitor with spin in VASP (199 atoms): 3,929 s on 32 vCPUs (Intel Xeon)."]}